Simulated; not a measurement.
{"formula": "Au4Zn3", "space_group": "I4/mmm", "property": "Bader charges", "method": {"name": "r²SCAN, with Bader's analysis of the density", "program": "our DFT code", "known_error": "In our tests on over 100 crystals, our DFT code's and VASP's mean charges of an element differed by 0.01 e in the median, and by about 0.3 e at most, in perchlorates, where our DFT code's match a calculation with all the electrons."}, "notes": ["Sites are numbered by element in the order of the structure's list, and are given only where an element's atoms differ by 0.05 e or more.", "A Bader charge is not an oxidation state: in a salt it's usually smaller, and in an alloy it also counts how the atoms share the space.", "Our own script averages the atoms' charges, and gives any maximum of the density on a bond between two like atoms of a non-metal or metalloid to those atoms.", "Electrons between the atoms, as in an electride, count as an atom's unless the density has a maximum there.", "The values leave out spin–orbit coupling."], "caution": "The crystal's structure or ground state is in some doubt; see the notes after the results.", "values": {"mean_charges_e": {"Au": -0.44, "Zn": 0.59}, "charges_of_unlike_sites_e": {"Au1": -0.51, "Au2": -0.37, "Zn1": 0.66, "Zn2": 0.56}, "mean_basin_volumes_Å3": {"Au": 19.6, "Zn": 11.8}}, "structure": {"cell": {"a": 3.398, "c": 19.732}, "sites": [["Au", "4e", 0, 0, 0.1547], ["Au", "4e", 0, 0, 0.4302], ["Zn", "2a", 0, 0, 0], ["Zn", "4e", 0, 0, 0.2884]], "relaxed_in": "r²SCAN", "starting_structure": "a calculated one from the Alexandria database"}, "ground_state": {"method": "r²SCAN", "program": "our DFT code", "energy_above_hull_meV_per_atom": 40, "magnetic_order": "none"}, "notes_on_the_results": {"notes": ["The remaining notes are on the crystal's structure and ground state.", "Another structure of this formula, one from Alexandria in space group R-3, lies 25 meV per atom below the crystal."]}, "run_times": {"this_property": ["Our DFT code, r²SCAN single point with Bader charges (7 atoms, 1,125 k-points): 18 s on 4 vCPUs (Intel Xeon)."]}}